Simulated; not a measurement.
{"formula": "BaPtRhO6", "space_group": "P312", "property": "magnetic ground state among collinear orders", "method": {"name": "r²SCAN", "program": "dft", "known_error": "On insulators without a U in our tests, it told rightly whether a magnet has a net moment or is an antiferromagnet in 124 of 135, missed measured ordered moments by 0.4 μB on average, and gave an order to 9 of 22 that really have none. Its competing phases and elements may have used one too. Put on one zero, their energies agreed within 0.13 meV per atom in nine of ten, but about one magnetic run in fifty ended in another state."}, "notes": ["The moments are spins alone, and a site's is that within a sphere whose radius is about 0.4 of its atom's shortest bond. That holds only a third to three quarters of a 4d or 5d ion's spin.", "The values with spin–orbit coupling rest on a further run, with no atom moved and the spins started along c. All the others leave it out.", "The ground state's two gaps alone don't show whether spin–orbit coupling has inverted the bands.", "The magnetic orders were compared without spin–orbit coupling, which is strong on Rh, and can change which is lowest."], "caution": "Some of these results are doubtful; see the notes after them.", "structure": {"cell": {"a": 5.234, "c": 5.748}, "sites": [["Ba", "1a", 0, 0, 0], ["Pt", "1d", "1/3", "2/3", 0.5], ["Rh", "1f", "2/3", "1/3", 0.5], ["O", "6l", 0.3768, 0.004, 0.3139]], "relaxed_in": "r²SCAN", "starting_structure": "a calculated one from the Alexandria database"}, "values": {"magnetic_order": "antiferromagnetic", "kind_of_order_is_decided_in_this_method": false, "net_moment_μB_per_formula_unit": 0.0, "site_moments_μB": {"Pt": [0.29, -0.29], "Rh": [0.9, -0.9], "O": [0.22, -0.22]}, "with_spin_orbit": {"sizes_of_spin_moments_μB": {"Pt": 0.25, "Rh": 0.86, "O": 0.2}}, "without_it_on_the_same_k_points": {"sizes_of_spin_moments_μB": {"Pt": 0.29, "Rh": 0.9, "O": 0.22}}, "list_of_orders": [{"order": "the ground state's order (spins opposed in none of the Rh–Rh pairs at 5.23 Å and all at 5.75 Å)", "energy_meV_per_magnetic_atom": -3.6}, {"order": "parallel spins", "energy_meV_per_magnetic_atom": 0}, {"order": "spins opposed in 2/3 of the Rh–Rh pairs at 5.23 Å and none at 5.75 Å", "energy_meV_per_magnetic_atom": 49}, {"order": "spins opposed in 2/3 of the Rh–Rh pairs at 5.23 Å and all at 5.75 Å", "energy_meV_per_magnetic_atom": 60}]}, "ground_state": {"method": "r²SCAN", "program": "dft", "energy_above_hull_meV_per_atom": 53}, "notes_on_the_results": {"notes": ["By their coarse meshes of k-points, the list's energies can be several meV off.", "The magnetic order is undecided, since the lowest states are too close to rank with confidence. One of them has a net moment of 3.0 μB per formula unit, and the values are for another. Spins are parallel out to 5.23 Å, and opposed in all of the Rh–Rh pairs at 5.75 Å and in all at 7.77 Å. The spins form alternating (001) layers, 5.7 Å apart.", "This is the lowest state found from ten collinear starts. The list's distances and energies, per Rh, are from rougher runs with fewer k-points, on the structure relaxed from parallel spins. With the full k-points, and relaxed only where that promised a gain, this state lies 3.9 meV per Rh below parallel spins. Relaxing this order promised next to no gain, so its structure is the one to which the parallel start relaxed. The list leaves out the state without moments, which lies at +243.", "The Rh ions lie on a symmetry axis and, by a rough count from the net moment, may have their d level partly filled, and no run started from a Jahn–Teller distortion that alternates from ion to ion. So r²SCAN could have missed a gap that needs such a distortion, or an order of the orbitals or charges.", "Without a U, the gap in r²SCAN of a compound with moments on an open d shell can be several times too narrow."]}}